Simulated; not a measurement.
{"formula": "Li3VS4", "space_group": "P-43m", "property": "spin–orbit splittings at the band edges", "method": {"name": "r²SCAN with spin–orbit coupling", "program": "dft", "known_error": "In our tests on 11 semiconductors with no atom heavier than tellurium, r²SCAN's split-off energies were typically 5% under the measured ones (in Carrier and Wei, arXiv:cond-mat/0403409), while its gaps are usually too narrow, and its spin splittings have had only one test against measurement (Sakano et al., arXiv:1205.3005)."}, "notes": ["The bands, and so the gap, were made self-consistent with spin–orbit coupling, with no atom moved.", "The remaining notes are on the crystal's structure and ground state.", "The gap in r²SCAN+rVV10 is typically 20 to 30% too narrow, by our tests."], "values": {"r²SCAN_gap_without_the_coupling_eV": 2.16, "r²SCAN_gap_with_the_coupling_eV": 2.16, "valence_top_at": "M", "conduction_bottom_at": "Γ", "valence_spin_splitting_meV": 0, "valence_spin_splitting_coefficient_α_eV_Å": "under 0.05", "conduction_spin_splitting_meV": 0}, "structure": {"cell": {"a": 5.87}, "sites": [["Li", "3c", 0, 0.5, 0.5], ["V", "1b", 0.5, 0.5, 0.5], ["S", "4e", 0.2888, 0.2888, 0.2888]], "relaxed_in": "r²SCAN+rVV10", "starting_structure": "a calculated one from the Materials Project"}, "ground_state": {"method": "r²SCAN+rVV10", "program": "dft", "energy_above_hull_meV_per_atom": 33, "magnetic_order": "none"}, "notes_on_the_results": {"notes": ["Without the coupling, neither edge is a threefold level that lies clear of the other bands, so no split-off energy is given.", "Spins at the valence edge: the band's two branches lie within 1 meV of each other. Near M they have no splitting that is linear in k, or one with a coefficient under 0.05 eV Å. The fit gives about 0.014, which is too small to be resolved here.", "Spins at the conduction edge: the band's two branches lie within 1 meV of each other. At Γ the level is fourfold, or nearly, so no one linear coefficient describes it.", "The remaining notes are on the crystal's structure and ground state.", "Another structure of this formula, one from the Materials Project in space group Pmn2_1, lies 8 meV per atom below the crystal."]}, "run_times": {"this_property": ["r²SCAN single point, 2 runs (8 atoms): 6 s (54 k-points) and 6 s (256 k-points) on 4 vCPUs (AMD EPYC).", "r²SCAN single point with band energies, 2 runs (8 atoms, 54 k-points): 5 s (bands at 6 k-points) and 6 s (bands at 19 k-points) on 4 vCPUs (AMD EPYC).", "r²SCAN+SOC single point with band energies (8 atoms, 54 k-points, with a search for the band edges over many further k-points): 10 s on 16 vCPUs (AMD EPYC).", "Together these used 4.2 vCPU-minutes."]}}